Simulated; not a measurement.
{"formula": "Na5NiO2S", "space_group": "P4/mmm", "property": "refractive index and optical absorption", "method": {"name": "r²SCAN by independent particles, moved to HSE06's gap, without excitons, local fields, phonons or spin–orbit coupling", "program": "dft", "known_error": "We have no test on magnets, and in our tests on 54 other crystals with direct gaps over 1.2 eV, it missed the refractive index measured below the gap by 3% on average."}, "notes": ["The onsets share the error of HSE06's gap. In our tests on 44 magnetic insulators of 3d metals, HSE06 missed the measured gap, mostly an edge of absorption, by 0.7 eV on average, and was usually too wide.", "The remaining notes are on the crystal's structure and ground state.", "r²SCAN can choose the wrong magnetic order, or give one to a crystal that really has none."], "caution": "Some of these results are doubtful; see the notes after them.", "structure": {"cell": {"a": 4.539, "c": 8.017}, "sites": [["Na", "1a", 0, 0, 0], ["Na", "4i", 0, 0.5, 0.2447], ["Ni", "1b", 0, 0, 0.5], ["O", "2g", 0, 0, 0.2808], ["S", "1c", 0.5, 0.5, 0]], "relaxed_in": "r²SCAN", "starting_structure": "a measured one from the Crystallography Open Database"}, "values": {"refractive_index_at_long_wavelengths": 1.76, "electronic_permittivity": 3.08, "refractive_index_at_589_nm": 1.82, "refractive_index_at_589_nm_by_polarisation": {"across c": 1.83, "along c": 1.8}, "birefringence_at_long_wavelengths": 0.049, "birefringence_at_589_nm": 0.071, "abbe_number": 16, "onset_of_direct_absorption_at_1_per_μm_eV": 2.83, "onset_above_band_gap_eV": 0.03, "onset_of_direct_absorption_at_10_per_μm_eV": 3.99, "direct_absorption_at_589_nm_per_μm": 0, "efficiency_of_an_ideal_solar_cell_0.5_μm_thick_by_direct_absorption_percent": 1.9}, "ground_state": {"method": "r²SCAN", "program": "dft", "energy_above_hull_meV_per_atom": 19, "magnetic_order": "antiferromagnetic"}, "notes_on_the_results": {"notes": ["Every transition is moved up by 1.80 eV, which makes the least direct gap 2.80 eV, as in HSE06. That is also its band gap.", "The transition across r²SCAN's least direct gap is forbidden or nearly so: its Kane energy 2|p|²/m is under 0.01 eV. The first transition at that point whose mean Kane energy is 1 eV or more lies 2.26 eV higher.", "Some polarisation reaches 1 per μm at 2.81 eV, but from 2.89 to 3.46 eV none does, and only at 4.14 eV do they all. By axis, it is first reached at 3.60 eV across c and 2.81 eV along c. In between, the strongest absorption falls back to 0.00 per μm, at 3.05 eV.", "Up to 10 eV, the mean ε₂, smoothed, has 5 peaks, of which the lowest in energy and the most prominent are 0.92 at 3.9 eV, 3.6 at 5.4 eV, 3.0 at 7.2 eV and 3.7 at 8.6 eV.", "Sunlight (AM1.5G) offers 3.1 mA/cm² above the band gap of 2.80 eV, of which a film 500 nm thick on a mirror, with no reflection at its front, absorbs 0.8. With only the radiative loss of a perfect absorber with that gap, a film's efficiency would be 1.9%. That is as uncertain as the absorption near the edge.", "The shift exceeds the gap that it corrects, so the strength of the absorption near the edge is uncertain. Where that absorption is strong, the index is uncertain too, even at long wavelengths. In a magnet one shift for all transitions is crude, and those within an ion's own shell, which colour many such crystals, are missing. Its magnetic order, with its orbitals, has less symmetry than the given structure, and so adds to any difference between polarisations. Domains, or warmth, would average that part out.", "The order of its spins splits polarisations that the given structure makes alike, so the spread of the onsets is unsure, and the birefringence may owe something to that order.", "A weaker band lies below the main absorption, and the onset at 1 per μm may be either's.", "The remaining notes are on the crystal's structure and ground state.", "In its magnetic order, a distortion shifts atoms by up to 0.03 Å, which is averaged out in the structure that is given.", "Without a U, the gap in r²SCAN of a compound with moments on an open d shell can be several times too narrow."]}, "run_times": {"this_property": ["HSE06 single point with band energies (18 atoms, 32 k-points, bands at 6 k-points, spin-polarised): 44 s on 16 vCPUs (AMD EPYC).", "r²SCAN single point with independent-particle optics, 2 runs (18 atoms, 112 k-points, spin-polarised): 25 s (1 k-point for the optics, 35 empty bands) and 4.7 min (76 empty bands) on 16 vCPUs (AMD EPYC).", "Together these used 94 vCPU-minutes."]}}